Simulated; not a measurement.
{"formula": "BaMg2RuGa", "space_group": "P4/mmm", "property": "plasma frequency and Fermi velocity", "method": {"name": "r²SCAN", "program": "The DFT code and BoltzTraP2 26.3.1", "known_error": "In our tests on 28 metals, its plasma frequencies missed the measured ones by 13% in the median and were mostly too high, most of all in the magnets Fe and FeSn, at 1.7 and 2.6 times the measured."}, "notes": ["BoltzTraP2 interpolated the bands from 165 irreducible k-points. The sums over the Fermi surface are at 300 K, without spin–orbit coupling. The plasma frequency is Drude's, unscreened. All electrons are taken to have one mean free path λ, which isn't calculated. Correlations that make electrons heavier are left out."], "values": {"plasma_frequency_eV": 3.65, "rms_fermi_velocity_1e5_m_per_s": 5.58, "resistivity_times_mean_free_path_1e-16_ohm_m2": 22.5, "lowest_plasma_frequency_eV": 3.28, "highest_plasma_frequency_eV": 4.3, "resistivity_times_mean_free_path_along_best_axis_1e-16_ohm_m2": 16.5, "resistivity_times_mean_free_path_along_worst_axis_1e-16_ohm_m2": 27.6}, "structure": {"cell": {"a": 5.081, "c": 4.902}, "sites": [["Ba", "1a", 0, 0, 0], ["Mg", "2e", 0, 0.5, 0.5], ["Ru", "1d", 0.5, 0.5, 0.5], ["Ga", "1c", 0.5, 0.5, 0]], "relaxed_in": "r²SCAN", "starting_structure": "a calculated one from the Alexandria database"}, "ground_state": {"method": "r²SCAN", "program": "dft", "energy_above_hull_meV_per_atom": 53, "magnetic_order": "none"}, "notes_on_the_results": {"notes": ["The plasma frequency is 3.28 eV in the ab plane and 4.30 along c, with a root mean square of 3.65. On their own k-mesh, these sums have 0.41 states per eV and atom at the Fermi level.", "The resistivity times λ is 27.6 × 10⁻¹⁶ Ω m² in the ab plane and 16.5 along c, with a harmonic mean of 22.5."]}, "run_times": {"this_property": ["r²SCAN single point with band energies, 3 runs (5 atoms, 360 k-points): from 9 s (bands at 70 k-points) to 18 s (bands at 320 k-points) on 4 vCPUs (AMD EPYC), summing to 38 s.", "BoltzTraP2, band interpolation and Boltzmann transport, 2 runs (5 atoms, 4 bands): 8 s (165 irreducible k-points) and 9 s (70 irreducible k-points) on 4 vCPUs (AMD EPYC).", "Together these used 3.7 vCPU-minutes."]}}